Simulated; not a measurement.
{"formula": "BPO4", "space_group": "P3_121", "property": "infrared spectrum", "method": {"name": "r²SCAN, from the harmonic vibrations at Γ and the Born charges", "program": "dft", "known_error": "In our tests of r²SCAN on 200 measured infrared and Raman lines of 41 crystals, half of the frequencies were within 1.6% and nine in ten within 7%, soft ones worst, but no intensity was compared with a measurement."}, "notes": ["By symmetry, the optical modes are 8A1, seen in Raman spectra alone; 9A2, seen in infrared spectra alone; and 17E, seen in both Raman and infrared spectra.", "Only a few kinds of bond are examined in naming a mode's motion, so it may also stretch others.", "The lines are at their harmonic, transverse frequencies. Stability away from Γ wasn't calculated. Intensities are areas, averaged over directions and for a mole of the formula as it's written. A relative one has the largest as 100, and is null where symmetry forbids the line. Brackets give the direction of the field that is absorbed. Only the main shares of the kinetic energy are given.", "The remaining notes are on the crystal's structure and ground state.", "A real form can lie above another if it is made at high pressure or temperature. DFT can also misrank two forms, as r²SCAN puts rutile above anatase, and hcp Co above bcc.", "The gap in r²SCAN is typically 20 to 30% too narrow, by our tests."], "caution": "Some of these results are doubtful; see the notes after them.", "values": {"infrared_active_lines": 26, "strongest_line_cm-1": 1067, "its_intensity_km_per_mol": 1750, "total_intensity_km_per_mol": 6504, "highest_polar_longitudinal_frequency_cm-1": 1305, "lines": [{"frequency_cm-1": 94, "symmetry": "A2 (∥ c)", "relative_intensity": 0, "raman_active": false, "kinetic_energy": "O 78%, P 16%"}, {"frequency_cm-1": 161, "symmetry": "E (⊥ c)", "relative_intensity": 0, "raman_active": true, "kinetic_energy": "O 97%"}, {"frequency_cm-1": 187, "symmetry": "E (⊥ c)", "relative_intensity": 0, "raman_active": true, "kinetic_energy": "O 78%, P 18%"}, {"frequency_cm-1": 223, "symmetry": "A2 (∥ c)", "relative_intensity": 0, "raman_active": false, "kinetic_energy": "O 81%"}, {"frequency_cm-1": 239, "symmetry": "E (⊥ c)", "relative_intensity": 0, "raman_active": true, "kinetic_energy": "O 72%, P 21%"}, {"frequency_cm-1": 247, "symmetry": "A1", "relative_intensity": null, "raman_active": true, "kinetic_energy": "O 79%, P 15%"}, {"frequency_cm-1": 287, "symmetry": "A1", "relative_intensity": null, "raman_active": true, "kinetic_energy": "O 88%"}, {"frequency_cm-1": 328, "symmetry": "E (⊥ c)", "relative_intensity": 0, "raman_active": true, "kinetic_energy": "O 81%, P 15%"}, {"frequency_cm-1": 338, "symmetry": "E (⊥ c)", "relative_intensity": 1, "raman_active": true, "kinetic_energy": "O 93%"}, {"frequency_cm-1": 408, "symmetry": "A2 (∥ c)", "relative_intensity": 4, "raman_active": false, "kinetic_energy": "O 91%"}, {"frequency_cm-1": 440, "symmetry": "A1", "relative_intensity": null, "raman_active": true, "kinetic_energy": "O 61%, P 29%"}, {"frequency_cm-1": 476, "symmetry": "E (⊥ c)", "relative_intensity": 2, "raman_active": true, "kinetic_energy": "O 76%, P 23%"}, {"frequency_cm-1": 505, "symmetry": "A1", "relative_intensity": null, "raman_active": true, "kinetic_energy": "O 96%"}, {"frequency_cm-1": 512, "symmetry": "E (⊥ c)", "relative_intensity": 0, "raman_active": true, "kinetic_energy": "O 95%"}, {"frequency_cm-1": 515, "symmetry": "A2 (∥ c)", "relative_intensity": 0, "raman_active": false, "kinetic_energy": "O 65%, P 27%"}, {"frequency_cm-1": 555, "symmetry": "E (⊥ c)", "relative_intensity": 41, "raman_active": true, "kinetic_energy": "O 68%, P 21%"}, {"frequency_cm-1": 563, "symmetry": "A1", "relative_intensity": null, "raman_active": true, "kinetic_energy": "O 80%"}, {"frequency_cm-1": 569, "symmetry": "E (⊥ c)", "relative_intensity": 0, "raman_active": true, "kinetic_energy": "O 69%, P 17%"}, {"frequency_cm-1": 622, "symmetry": "A2 (∥ c)", "relative_intensity": 27, "raman_active": false, "kinetic_energy": "O 72%, P 20%"}, {"frequency_cm-1": 683, "symmetry": "E (⊥ c)", "relative_intensity": 0, "raman_active": true, "kinetic_energy": "O 64%, P 33%"}, {"frequency_cm-1": 873, "symmetry": "A2 (∥ c)", "relative_intensity": 24, "raman_active": false, "kinetic_energy": "B 78%", "motion": "stretches B–O"}, {"frequency_cm-1": 875, "symmetry": "E (⊥ c)", "relative_intensity": 0, "raman_active": true, "kinetic_energy": "B 57%, O 36%"}, {"frequency_cm-1": 906, "symmetry": "E (⊥ c)", "relative_intensity": 84, "raman_active": true, "kinetic_energy": "B 77%, O 16%", "motion": "stretches B–O"}, {"frequency_cm-1": 911, "symmetry": "A2 (∥ c)", "relative_intensity": 14, "raman_active": false, "kinetic_energy": "B 81%", "motion": "stretches B–O"}, {"frequency_cm-1": 913, "symmetry": "A1", "relative_intensity": null, "raman_active": true, "kinetic_energy": "B 67%, O 22%", "motion": "stretches B–O"}, {"frequency_cm-1": 931, "symmetry": "E (⊥ c)", "relative_intensity": 1, "raman_active": true, "kinetic_energy": "B 69%, O 20%", "motion": "stretches B–O"}, {"frequency_cm-1": 1056, "symmetry": "A2 (∥ c)", "relative_intensity": 11, "raman_active": false, "kinetic_energy": "O 64%, P 36%", "motion": "stretches P–O"}, {"frequency_cm-1": 1067, "symmetry": "E (⊥ c)", "relative_intensity": 100, "raman_active": true, "kinetic_energy": "O 66%, P 34%", "motion": "stretches P–O"}, {"frequency_cm-1": 1081, "symmetry": "A2 (∥ c)", "relative_intensity": 49, "raman_active": false, "kinetic_energy": "O 66%, P 34%", "motion": "stretches P–O"}, {"frequency_cm-1": 1090, "symmetry": "E (⊥ c)", "relative_intensity": 7, "raman_active": true, "kinetic_energy": "O 70%, P 30%", "motion": "stretches P–O"}, {"frequency_cm-1": 1092, "symmetry": "A1", "relative_intensity": null, "raman_active": true, "kinetic_energy": "O 75%, P 24%", "motion": "stretches P–O"}, {"frequency_cm-1": 1169, "symmetry": "A1", "relative_intensity": null, "raman_active": true, "kinetic_energy": "O 100%", "motion": "stretches P–O"}, {"frequency_cm-1": 1205, "symmetry": "E (⊥ c)", "relative_intensity": 2, "raman_active": true, "kinetic_energy": "O 73%, B 26%", "motion": "stretches B–O"}, {"frequency_cm-1": 1291, "symmetry": "E (⊥ c)", "relative_intensity": 0, "raman_active": true, "kinetic_energy": "O 66%, P 27%", "motion": "stretches P–O"}]}, "structure": {"cell": {"a": 4.477, "c": 9.943}, "sites": [["B", "3a", 0.4661, 0, "1/3"], ["P", "3b", 0.4654, 0, "5/6"], ["O", "6c", 0.1232, 0.7183, 0.7764], ["O", "6c", 0.1358, 0.7293, 0.2812]], "relaxed_in": "r²SCAN", "starting_structure": "a measured one from the Crystallography Open Database"}, "ground_state": {"method": "r²SCAN", "program": "dft", "energy_above_hull_meV_per_atom": 27, "magnetic_order": "none"}, "notes_on_the_results": {"notes": ["The second strongest line, at 906 cm⁻¹, is 84% as strong as the strongest, so a small error could make them change places.", "The Born charges, as means over directions and each element's atoms, are 2.92 for B, 3.89 for P and −1.70 for O. A line's dipole needn't follow from the mean Born charges, since their principal values run from −2.97 to −0.96 for O.", "The remaining notes are on the crystal's structure and ground state.", "The crystal lies 27 meV per atom above another structure of this formula, a measured one (COD 1010299) in space group I-4."]}, "run_times": {"this_property": ["r²SCAN DFPT Γ-point phonons, permittivity and Born charges with their ground state (18 atoms, 75 k-points, further k-points of its own for the field's response): 26 s on 16 vCPUs (AMD EPYC)."]}}